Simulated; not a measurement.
{"formula": "C2H2BF3IN", "space_group": "P2_1/c", "property": "Bader charges", "method": {"name": "r²SCAN+rVV10, with Bader's analysis of the density", "program": "our DFT code", "known_error": "In our tests on over 100 crystals, our DFT code's and VASP's mean charges of an element differed by 0.01 e in the median, and by about 0.3 e at most, in perchlorates, where our DFT code's match a calculation with all the electrons."}, "notes": ["Sites are numbered by element in the order of the structure's list, and are given only where an element's atoms differ by 0.05 e or more.", "A Bader charge is not an oxidation state: in a salt it's usually smaller, and in an alloy it also counts how the atoms share the space.", "Our own script averages the atoms' charges, and gives any maximum of the density on a bond between two like atoms of a non-metal or metalloid to those atoms.", "The values leave out spin–orbit coupling.", "The remaining notes are on the crystal's structure and ground state.", "In a crystal of molecules, the gap in r²SCAN+rVV10 was typically 35 to 45% narrower than by G₀W₀ in our tests.", "With spin–orbit coupling a gap in r²SCAN+rVV10 is usually too narrow, so it needn't be nearer the real one than the gap without."], "values": {"mean_charges_e": {"C": 0.5, "H": 0.19, "B": 2.5, "N": -1.53, "I": 0.22, "F": -0.86}, "charges_of_unlike_sites_e": {"C1": 1.07, "C2": -0.06}, "mean_basin_volumes_Å3": {"C": 8.9, "H": 4.8, "B": 1.1, "N": 17.0, "I": 44.9, "F": 15.8}}, "structure": {"cell": {"a": 9.716, "b": 8.025, "c": 7.524, "beta": 109.97}, "sites": [["C", "4e", 0.1913, 0.028, 0.3917], ["C", "4e", 0.1902, 0.111, 0.2244], ["H", "4e", 0.1278, 0.0384, 0.1009], ["H", "4e", 0.1438, 0.2352, 0.2206], ["B", "4e", 0.1686, 0.631, 0.2019], ["N", "4e", 0.1904, 0.5376, 0.0266], ["I", "4e", 0.409, 0.1366, 0.2173], ["F", "4e", 0.0604, 0.7484, 0.1257], ["F", "4e", 0.1241, 0.5105, 0.3019], ["F", "4e", 0.2999, 0.7027, 0.3052]], "relaxed_in": "r²SCAN+rVV10", "starting_structure": "a measured one from the Crystallography Open Database"}, "ground_state": {"method": "r²SCAN+rVV10", "program": "our DFT code", "energy_above_hull_meV_per_atom": 244, "magnetic_order": "none"}, "notes_on_the_results": {"notes": ["The remaining notes are on the crystal's structure and ground state.", "Its volume ends 7% smaller than in the measured structure from which it began. The calculation leaves out thermal and zero-point expansion."]}, "run_times": {"this_property": ["Our DFT code, r²SCAN+rVV10 single point with Bader charges (40 atoms, 72 k-points): 29 s on 16 vCPUs (AMD EPYC)."]}}